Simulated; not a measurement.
{"property": "adsorption energy", "adsorbate": "AcOH", "adsorbate_name": "acetic acid", "adsorbate_formula": "C2H4O2", "surface": "a free monolayer of WSe₂", "series": ["Adsorption of AcOH on layered materials, changing the material"], "definition": "The energy of the slab with one adsorbate, less those of the relaxed clean slab and the free adsorbate, so that a negative one means binding. It has no zero-point, thermal or spin–orbit term.", "method": "Plane-wave PAW DFT, with a dipole correction and Gaussian smearing of 0.01 eV, extrapolated to none. r²SCAN+rVV10 relaxed the slabs at a cutoff of 570 eV with a shifted 2×2 mesh. rev-vdW-DF2, RPBE-D3, HSE06-D3 and ωB97M-V are self-consistent single points on those structures, at 510 eV (570 for ωB97M-V). D3 is the dftd3 library's, with zero damping for RPBE and Becke–Johnson damping for HSE06. The free adsorbate is in a box, at Γ. The DFT code's cutoffs are the middle of a smooth edge, and its single points have its search for lower electronic states. The slab's runs have no spin, and that with the adsorbate was tested for a magnetic state.", "slab": "The sheet has the bulk crystal's lattice, and one atom is held so that it can't drift. Its cell has 32 Se and 16 W, and one adsorbate on one side, which is 0.66 per nm².", "search": "The learned potential PET-MAD with D3 and another learned potential proposed poses from 240 starts and 48 further moves. DFT took a few steps in 10 trials, and went on to relax 4. The search was for the whole molecule, and didn't look for its reactions, whose products may lie much lower. Starts were put in contact, so a barrier may lie between the gas and a structure here.", "known_errors": "Against 9 measured energies of hydrocarbons, N₂ and CO on graphite or graphene, r²SCAN+rVV10 passed our check. It missed them by 0.01 eV on average (3% of their mean), and changes between like cases by 0.02 eV (7%). The other methods' errors in the energies were 6% in rev-vdW-DF2 and 6% in RPBE-D3. No other layered crystal was checked, so this case counts as unchecked. In 76 adsorptions of molecules on silicon and, less often, its oxide and nitride, mostly weak ones, the mean differences from our values corrected to CCSD(T) were 8% (0.05 eV) for r²SCAN+rVV10, 10% for rev-vdW-DF2, 12% for ωB97M-V, 15% for RPBE-D3 and 17% for HSE06-D3. In 70 random cases, two searches that were at least as thorough as this one differed by over 0.05 eV in five (by up to 1.2 eV, or about 50%), and in a sixth only one of them found a minimum with the molecule whole. So a lower structure is missed in a few per cent or more. In 25 cases, 1.3 to 2 times the area moved the energy by 0.02 eV on average (1%), and 0.19 at most. In 27 cases on nine crystalline faces, a slab half as thick again moved it by 0.01 eV on average (1%) and 0.08 at most, but on rutile TiO₂(110) the thickness moved it by up to 0.3 eV (12%).", "adsorption_energy_eV": {"r²SCAN+rVV10": -0.31, "rev-vdW-DF2": -0.27, "RPBE-D3": -0.32, "HSE06-D3": -0.4, "ωB97M-V": -0.35}, "agreement": "The 5 functionals agree on the sign. They span 0.13 eV, or 42% of r²SCAN+rVV10's value.", "in_r²SCAN+rVV10": {"geometry": {"about": "A bond here is a distance within 0.4 Å of the sum of two covalent radii, or 0.3 Å with H.", "binding": "No atom of it is within bonding distance of the surface, and it has no ordinary hydrogen bond.", "pair_that_comes_nearest_to_a_bond_ang": {"adsorbate H to surface Se": 3.07}, "height_of_its_lowest_O_over_the_outermost_Se_ang": 2.95, "its_most_changed_bonds_free_and_adsorbed_ang": {"C–O": [[1.203, 1.206], [1.356, 1.354]], "C–H": [[1.091, 1.092], [1.09, 1.091], [1.085, 1.085]], "O–H": [[0.968, 0.969]]}, "largest_move_in_the_slab_but_for_H_ang": {"Se": 0.01}, "shortest_distance_to_its_periodic_images_ang": 9.27}, "parts_of_the_energy_eV": {"straining_the_slab": 0.0, "straining_the_adsorbate": 0.0, "joining_the_two_in_those_shapes": -0.31}, "rVV10's_term_within_the_whole_eV": -0.21, "bader_charges_e": {"net_on_the_adsorbate's_atoms": -0.02}, "dipole_of_the_free_adsorbate_debye": 1.77, "shift_of_the_vacuum_level_on_adsorption_eV": -0.11, "structure": {"about": "In Å, from the slab's nearest atom, with z along the outward normal.", "cell_ang": [[13.2, 0.0, 0.0], [-6.6, 11.431, 0.0], [0.0, 0.0, 24.0]], "adsorbate": ["C -2.98 -1.26 3.49", "C -1.74 -0.49 3.19", "O -1.67 0.69 2.95", "O -0.64 -1.29 3.22", "H -3.12 -2.03 2.72", "H -3.84 -0.59 3.50", "H -2.89 -1.78 4.44", "H 0.11 -0.73 2.98"], "nearest_atoms_of_the_slab": ["Se 0.00 0.00 0.00", "Se -1.65 -2.86 0.01", "Se -4.95 -2.86 0.01", "Se -3.30 0.00 0.00", "Se -1.65 2.85 0.01", "Se 1.65 -2.86 0.01", "W -3.30 -1.91 -1.66", "Se 3.30 0.00 0.01", "Se -6.60 0.00 0.01", "Se -3.30 -5.72 0.01"]}}, "orbital_levels_from_the_vacuum_eV": {"about": "A thin slab's edges differ from a thick crystal's, and may be those of either face. An empty level within 1.2 eV of the vacuum is left out.", "r²SCAN+rVV10": {"clean_slab_over_the_whole_zone": {"highest_filled": -5.35, "lowest_empty": -3.65}, "free_adsorbate": {"highest_filled": -6.82}, "clean_slab_on_the_mesh": {"highest_filled": -5.4, "lowest_empty": -3.58}, "with_the_adsorbate_on_the_mesh": {"highest_filled": -5.3, "lowest_empty": -3.47, "shares_of_those_on_the_adsorbate": [0.0, 0.0]}}, "HSE06": {"clean_slab_over_the_whole_zone": {"highest_filled": -5.48, "lowest_empty": -3.44}, "free_adsorbate": {"highest_filled": -7.8}, "clean_slab_on_the_mesh": {"highest_filled": -5.54, "lowest_empty": -3.36}, "with_the_adsorbate_on_the_mesh": {"highest_filled": -5.44, "lowest_empty": -3.26, "shares_of_those_on_the_adsorbate": [0.0, 0.0]}}}, "runs_below": "They are those on the slab with its adsorbate, and any that ran out of memory. The references' had like inputs, and are left out with their warnings. The first steps were stopped after six on purpose, which the DFT code can call a failure.", "run_times": ["relaxations with a learned potential, and not DFT (56 atoms): 15 s on one shared H100.", "search for poses with the learned potential PET-MAD-S 1.6.0 and D3 (56 atoms): 646 s on 16 vCPUs (AMD EPYC).", "r²SCAN+rVV10 first steps from several poses in the DFT code, 3 runs (56 atoms): 492 to 928 s each on 8 vCPUs (AMD EPYC).", "r²SCAN+rVV10 relaxation, 4 runs (56 atoms): 90 to 847 s each on 8 vCPUs (AMD EPYC).", "r²SCAN+rVV10 single point, 2 runs (56 atoms): 559 to 653 s each on 16 vCPUs (AMD EPYC).", "rev-vdW-DF2 and RPBE single points (56 atoms): 79 s on 8 vCPUs (AMD EPYC).", "HSE06 single point (56 atoms): 29 s on one H200.", "ωB97M-V single point (56 atoms): 62 s on one H200."]}